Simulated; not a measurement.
{"formula": "SrCa2(PO4)2", "space_group": "R-3m", "property": "band gap", "method": {"name": "HSE06, without phonons or spin–orbit coupling, but for the values that name the coupling", "program": "dft"}, "notes": ["Coordinates of k are in the reciprocal axes of the conventional cell."], "structure": {"cell": {"a": 5.281, "c": 19.035}, "sites": [["Sr", "3a", 0, 0, 0], ["Ca", "6c", 0, 0, 0.2051], ["P", "6c", 0, 0, 0.408], ["O", "6c", 0, 0, 0.3272], ["O", "18h", 0.1587, 0.8413, 0.5643]], "relaxed_in": "r²SCAN", "starting_structure": "a calculated one, made by putting other elements into a structure from the Materials Project or the Crystallography Open Database and relaxing it with the learned potential PET-OMat"}, "values": {"band_gap_eV": 7.45, "gap_type": "direct", "valence_top_at": "Γ", "conduction_bottom_at": "Γ", "least_direct_gap_eV": 7.45, "band_gap_with_spin_orbit_eV": 7.44}, "ground_state": {"method": "r²SCAN", "program": "dft", "energy_above_hull_meV_per_atom": 21, "band_gap_eV": 6.13, "magnetic_order": "none"}, "notes_on_the_results": {"notes": ["The valence bands are as high at the zone-boundary point k = (0, 0, 1.5), to within 0.01 eV.", "The gap with spin–orbit coupling is HSE06's, less the 0.01 eV that the coupling takes from the gap in r²SCAN on this structure."], "on_the_method": {"known_error": "In our tests on 19 crystals other than halides to which it gave over 6 eV, HSE06 missed the measured gap, mostly an edge of absorption, by 0.65 eV on average, and was usually too narrow."}}, "run_times": {"this_property": ["HSE06 single point with band energies (13 atoms, 36 k-points, bands at 2 k-points): 11 s on 16 vCPUs (AMD EPYC).", "r²SCAN+SOC single point with band energies (13 atoms, 108 k-points, with a search for the band edges over many further k-points): 8 s on 16 vCPUs (AMD EPYC).", "Together these used 5.1 vCPU-minutes.", "Of these, the runs added for a study of the band edges with spin–orbit coupling (methods run: r²SCAN+SOC) used 2.1 vCPU-minutes.", "A calculation may also rest on runs that weren't added for it."]}}